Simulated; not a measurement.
{"formula": "MgRuPtSn", "space_group": "Pmmm", "property": "Mössbauer parameters", "of": {"nucleus": "119Sn"}, "method": {"name": "r²SCAN", "program": "dft", "known_error": "In our tests its isomer shifts missed 27 measured ones by 0.12 mm/s on average, and its splittings were typically a quarter off, and too large for tin(II)."}, "notes": ["The parameters are for atoms at rest. Velocities are for the γ ray of 23.87 keV. The splitting has the sign of eQVzz, for the excited level's tabulated quadrupole moment Q of −132 mb (Stone, IAEA, INDC(NDS)-0833, 2021).", "The hyperfine field rests on the calculated magnetic order, leaves out its orbital and dipolar parts, and isn't given as a value. At Sb in Pd₂MnSb it was 15% too large (Phys. Rev. C 13, OSTI 7362589).", "The isomer shift is against CaSnO₃ or SnO₂, from the density at the nucleus by a straight line that is fitted to the measured shifts of 27 sites. How well it ranks similar crystals hasn't been tested.", "Spin–orbit coupling is left out, which can move the gradients at and beside Pt and Sn. In our tests it moved some heavy elements' by next to nothing, and Bi's in Bi₂Se₃ by over half.", "The gradients are those of the magnetic state, whose order, uneven filling of the orbitals or slight distortion can give a site a gradient or an asymmetry that the structure's symmetry forbids."], "caution": "The crystal's structure or ground state is in some doubt; see the notes after the results.", "values": {"sites": {"Sn": {"isomer_shift_mm_per_s": 1.28, "quadrupole_splitting_mm_per_s": 0.96, "Vzz_1e21_V_per_m2": -11.4, "asymmetry": 0.31, "Vzz_axis": "along b", "contact_hyperfine_field_T": null}}}, "structure": {"cell": {"a": 3.394, "b": 4.28, "c": 4.411}, "sites": [["Mg", "1a", 0, 0, 0], ["Ru", "1d", 0.5, 0, 0.5], ["Pt", "1f", 0.5, 0.5, 0], ["Sn", "1g", 0, 0.5, 0.5]], "relaxed_in": "r²SCAN", "starting_structure": "a calculated one from the Alexandria database"}, "ground_state": {"method": "r²SCAN", "program": "dft", "energy_above_hull_meV_per_atom": 86, "magnetic_order": "ferromagnetic", "kind_of_order_is_decided_in_this_method": false}, "notes_on_the_results": {"notes": ["At Sn the calculation gives a contact hyperfine field of +1.9 T, counted as positive along the crystal's net spin moment.", "By Löwdin's projections, Sn's valence shell holds 1.33 s and 2.95 p electrons, of which the p orbital along the axis of Vzz holds 1.06 electrons, and the two across it 0.95 each on average. These counts move charge from anions to cations, so they compare only between sites with like neighbours, and to about 0.03 electron. In our tests an imbalance of under 0.2 electron followed the gradient poorly. In a few test crystals an s electron was worth about +3.6 mm/s of shift, and a p electron −0.4.", "The remaining notes are on the crystal's structure and ground state.", "DFT often gives a metal weak moments that the real one lacks, so this one's may not be real.", "The moments vanish in a run with spin–orbit coupling, so the magnetic order that is given may exist only without it."]}, "run_times": {"this_property": ["r²SCAN single point with electric field gradients, 2 runs (4 atoms, spin-polarised): 1.8 min (6,188 k-points) and 2.9 min (15,504 k-points) on 16 vCPUs.", "r²SCAN single point (4 atoms, 3,380 k-points, spin-polarised): 47 s on 16 vCPUs (AMD EPYC).", "Together these used 88 vCPU-minutes."]}}